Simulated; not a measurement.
{"property": "capture of carriers at a defect's level", "host": "Hf₀.₅Zr₀.₅O₂ in hafnia's polar orthorhombic form, with Hf and Zr in alternate (001) planes", "formula": "HfZrO4", "space_group": "Pc", "defect": "F on a site of O next to La on a site of Hf", "symbol": "F_O–La_Hf", "level": "(0/-1)", "lies_on": "site 1 of O's 4 kinds (1 Hf and 2 Zr at a mean 2.11 Å in the crystal)", "series": ["Capture at the levels of F_O–La_Hf in Hf₀.₅Zr₀.₅O₂ in hafnia's polar orthorhombic form, with Hf and Zr in alternate (001) planes", "Capture at the (0/-1) level of F_O in Hf₀.₅Zr₀.₅O₂ in hafnia's polar orthorhombic form, with Hf and Zr in alternate (001) planes, alone and with a neighbouring defect", "Capture at the (0/-1) level of La_Hf in Hf₀.₅Zr₀.₅O₂ in hafnia's polar orthorhombic form, with Hf and Zr in alternate (001) planes, alone and with a neighbouring defect"], "method": "Every value is calculated by DFT, and not measured, in our plane-wave PAW DFT code. Each is under its method's name: the screened hybrid HSE06; DD-r²SCAN, which is r²SCAN with a share of 1/ε∞ = 0.205 of unscreened exact exchange; the middle-range hybrid HISS; or plain r²SCAN, whose gap is too narrow. The cell has 144 sites, on r²SCAN's lattice, with one mean-value k-point and smooth cutoffs centred on 510 eV (HSE06 and HISS) and 570 eV (DD-r²SCAN and r²SCAN). Each charge's start came from a search of many sites, shapes and spins in r²SCAN and HSE06, on an earlier build. HSE06 relaxed those starts. To find two states that a downhill path joins, one charge's structure is then given the other charge and relaxed. Each method relaxed both states at those spins, and followed each along the line through the minima, with closed shells kept unpolarised. Lower electronic states were searched for at both minima's structures, and not at the other points. The points take a looser SCF tolerance than the default, which moved a test's energy by under 0.2 meV. Where the carrier leaves its orbital on the defect, the difference of the two curves is extended as a straight line. Levels have Kumagai and Oba's correction (Phys. Rev. B 89, 195205), and count from that method's own band edges. The ions beyond the cell are added, as a second vibration that a point charge displaces, to the relaxation energies, Huang–Rhys factors, light, barriers and cross-sections. Cross-sections follow Alkauskas, Yan and Van de Walle (Phys. Rev. B 90, 075202), on each method's anharmonic curves. All take HSE06's electron–phonon coupling with the bands within 26 meV of the edge, uncorrected for the cell's charge, and a point charge's Sommerfeld factor at HSE06's harmonic mean mass. That analysis is by our own code. There is no spin–orbit coupling, dispersion term, vibrational entropy or narrowing of the gap by vibrations.", "lab_check": {"result": "This kind missed most of the marks that were set before it was compared with measurements. Only its levels passed. The figures are HSE06's, mostly for Si, Ge and GaN, and no gate oxide or silicon nitride was checked.", "levels": "Passed in HSE06 and DD-r²SCAN, and missed in the other two. 55 of 57 were found, and missed by 0.13 eV on average (10% of the gap), and by up to 0.67. DD-r²SCAN's missed by 0.13, HISS's by 0.18 and r²SCAN's by 0.28. Differences within a host missed by 0.14 eV, which is 90% of their mean size, though those over 0.2 eV had the right sign in 93% of pairs. The only three in oxides (Ga₂O₃ and ZnO) were all about 0.4 eV too shallow (34 to 71% of their depth). HSE06's gaps of GaN and AlN are 8% too narrow, and the other hybrids' 5 to 16% too wide. Oxides' gaps may be further off.", "relaxation_energies": "Missed. 20 were too large by 0.17 eV on average (53% of the measured mean), as an offset and not a factor, and the other hybrids' were larger still. In GaN about 0.07 eV of that comes from how the measured ones are defined. Changes within a host were good to 28%, and those over 0.1 eV had the right sign in 96% of pairs. Ten phonon energies were 37% too low, largely as they leave out the ions beyond the cell.", "light": "Missed. All 16 energies were too low, by 0.45 eV on average (17%; DD-r²SCAN's missed by 12% and HISS's by 11%) and by up to 1.3 in ZnO, though changes over 0.2 eV within a host all had the right sign. Ten widths in GaN were within 11% on average, but their order was unreliable.", "cross_sections": "Missed badly. 30 of 44 got a value. The 16 that release under three times their relaxation energy were off by a median factor of 10, and by up to 10⁵. The other 14 were off by a median factor of about 6,000, and by up to 10¹⁰ or more, nearly all too low, as were all 7 at attractive centres.", "barriers": "Missed. The cross-sections' own had a value for only 11, which missed by 0.02 eV on average, or as much as their size. Of the 16 classical barriers on the curves, 8 were under 0.1 eV, and the rest were 0.12 to 2.3 eV. So a high barrier or a small cross-section here doesn't show that the real capture is slow."}, "known_error": "A random sample, of 69 levels of 25 defects, was repeated in HSE06 in a cell about twice as large, at one k-point. In gaps over 2 eV the levels moved by 0.3% of the gap on average, the relaxation energies by 1.5% of their mean and the barriers by 5% of theirs. In narrower gaps those were 1.3%, 7% and 27%, the last mostly in a few cases. Cross-sections typically moved under twofold, but at worst by over 10⁵ (in Ge). By the later, fuller set of those repeats, about one in nine distances between the minima, and one in seven Huang–Rhys factors, moved by 10% or more. Searching 26 crossings in all coordinates changed their barriers by about 20% of their mean, and lowered 5 by over 0.1 eV. In a small cell, VASP's HSE06 repeated 172 sums of the two relaxation energies to 0.3% of their mean in the wider gaps, and to 0.5% in the narrower. In one more it ended in another electronic state, and was 55% higher. A barrier that rests on an extended curve is rough. Searching 61 defects again, with three times the random moves, found a lower state at 7 of their 183 stable charges (4%).", "definitions": "Q is the mass-weighted distance along the straight line from the higher charge's minimum (x = 0) to the lower's (x = 1). A charge's relaxation energy is its energy at the other's structure above its own minimum. Its phonon energy is from the cell's curvature along Q about that minimum, and its Huang–Rhys factor counts the phonons in its relaxation. A barrier on the curves is the least classical energy at which the two states meet, with the carrier at its band's edge. Tunnelling or a crossing off the line can make a real activation energy far lower, and a repulsive centre's field adds to it. Marcus's is (released − λ)²/4λ, for the mean relaxation energy λ, where the two are within twofold. A capture is inverted if it releases more than the final charge's relaxation energy. Light's energies are vertical ones, between the level and that band's edge. They're given where they lie in the gap and both charges keep the carrier on the defect, and don't show that it glows. A width is at half height, for a Gaussian. It takes one vibration along the line for all those in the cell, and so is narrower than they would give wherever soft and stiff ones both take part. A cross-section is for direct capture by many phonons alone, into one final structure, and is the coefficient over √(3kT/m), with the density-of-states mass. It leaves out capture through excited or hydrogen-like states, other vibrations, Auger capture and light, so a real one can be far larger. The carrier is taken to be in its band, though many oxides trap holes by themselves. A host's atom between the sites, with an empty site beside it, has sometimes just swung aside by about 1 Å, with its bonds whole. A small v is a vacancy.", "notes_with_values_in_HSE06_unless_they_name_another_method": ["In this host HSE06 traps a hole with no defect, about 0.35 eV from its band's edge. So a defect binds one only by as much as its level is deeper than that.", "Some of these results are doubtful; see the notes after them."], "band_gap_eV": {"HSE06": 5.62, "DD-r²SCAN": 6.33, "HISS": 6.49, "r²SCAN": 4.47}, "level_above_valence_band_eV": {"HSE06": 5.24, "DD-r²SCAN": 5.63, "HISS": 5.94, "r²SCAN": 4.4}, "distance_between_the_minima_u½Å": {"HSE06": 2.26, "DD-r²SCAN": 2.3, "HISS": 1.99, "r²SCAN": 2.19}, "longest_move_of_an_atom_Å": {"HSE06": 0.21, "DD-r²SCAN": 0.21, "HISS": 0.18, "r²SCAN": 0.2}, "part_of_each_relaxation_energy_from_ions_beyond_the_cell_eV": 0.29, "states": [{"charge": 0, "net_spin_μB": 0, "structure_in_HSE06": "One F lies 0.31 Å from a 3-fold site of O, with 2 Zr at 2.12 to 2.20 Å, 1 La at 2.45 Å and 4 O at 2.60 to 2.65 Å. One La lies on a 7-fold site of Hf, with 7 O at 2.22 to 3.00 Å and 1 F at 2.45 Å. Those two atoms are 2.45 Å apart.", "relaxation_energy_eV": {"HSE06": 1.11, "DD-r²SCAN": 1.16, "HISS": 1.12, "r²SCAN": 1.0}, "phonon_energy_meV": {"HSE06": 36, "DD-r²SCAN": 37, "HISS": 42, "r²SCAN": 35}, "Huang_Rhys_factor": {"HSE06": 26.0, "DD-r²SCAN": 27.0, "HISS": 23.0, "r²SCAN": 24.0}}, {"charge": -1, "net_spin_μB": 1, "structure_in_HSE06": "One F lies 0.35 Å from a 3-fold site of O, with 2 Zr at 2.16 to 2.18 Å, 1 La at 2.44 Å and 5 O at 2.59 to 2.77 Å. One La lies on a 7-fold site of Hf, with 7 O at 2.21 to 2.82 Å and 1 F at 2.44 Å. Those two atoms are 2.44 Å apart.", "relaxation_is_a_rough_one_from_an_extended_curve_in": "HSE06, DD-r²SCAN, HISS and r²SCAN", "relaxation_energy_eV": {"HSE06": 0.92, "DD-r²SCAN": 0.83, "HISS": 0.92, "r²SCAN": 0.65}, "phonon_energy_meV": {"HSE06": 34, "DD-r²SCAN": 35, "HISS": 39, "r²SCAN": 30}, "Huang_Rhys_factor": {"HSE06": 22.0, "DD-r²SCAN": 19.0, "HISS": 19.0, "r²SCAN": 16.0}}], "electron_capture": {"reaction": "F_O–La_Hf(0) + e⁻ → F_O–La_Hf(-1)", "centre": "neutral", "energy_released_eV": {"HSE06": 0.38, "DD-r²SCAN": 0.7, "HISS": 0.55, "r²SCAN": 0.07}, "barrier_rests_on_an_extended_curve_in": "HSE06, DD-r²SCAN, HISS and r²SCAN", "barrier_on_the_curves_eV": {"HSE06": 0.08, "DD-r²SCAN": 0.01, "HISS": 0.04}, "Marcus's_barrier_eV": {"HSE06": 0.1, "DD-r²SCAN": 0.02, "HISS": 0.05, "r²SCAN": 0.17}, "absorbed_light_that_frees_the_carrier_eV": {"HSE06": 1.49, "DD-r²SCAN": 1.86, "HISS": 1.67, "r²SCAN": 1.06}, "doubts_on_the_cross_section": "A value over 2.4e-14 cm² passes what s-wave scattering allows at 300 K, so it only shows that the capture is very fast.", "direct_multiphonon_cross_section_at_300_K_cm²": {"HSE06": 1.9e-15, "DD-r²SCAN": 4e-14, "HISS": 7.7e-15, "r²SCAN": 1.8e-16}, "its_range_among_the_hybrids_in_decades": 1.3, "in_HSE06": {"coupling_eV_per_u½Å": 0.054, "coupling_taken_at": "F_O–La_Hf(-1)", "Sommerfeld_factor_at_300_K": 1.0, "coefficient_at_300_K_cm³_per_s": 1.7e-08, "cross_section_cm²": {"150 K": 1.2e-15, "450 K": 2.6e-15}, "its_activation_energy_near_300_K_eV": 0.02}}, "hole_capture": {"reaction": "F_O–La_Hf(-1) + h⁺ → F_O–La_Hf(0)", "centre": "attractive", "energy_released_eV": {"HSE06": 5.24, "DD-r²SCAN": 5.63, "HISS": 5.94, "r²SCAN": 4.4}, "barrier_on_the_curves_eV": {"HSE06": "over 2.5", "DD-r²SCAN": "over 2.5", "HISS": "over 2.5", "r²SCAN": "over 2.5"}, "Marcus's_barrier_eV": {"HSE06": "over 2.5", "DD-r²SCAN": "over 2.5", "HISS": "over 2.5", "r²SCAN": "over 2.5"}, "emitted_light_eV": {"HSE06": 4.13, "DD-r²SCAN": 4.47, "HISS": 4.82, "r²SCAN": 3.4}, "its_width_at_0_K_eV": {"HSE06": 0.56, "DD-r²SCAN": 0.57, "HISS": 0.58, "r²SCAN": 0.54}, "doubts_on_the_cross_section": "In HSE06 the capture releases over three times its relaxation energy, where one vibration gives far too little, and other routes usually take over. An attractive centre often captures much faster through its hydrogen-like states.", "direct_multiphonon_cross_section_at_300_K_cm²": {"HSE06": "under 1e-24", "DD-r²SCAN": "under 1e-24", "HISS": "under 1e-24", "r²SCAN": "under 1e-24"}, "in_HSE06": {"coupling_eV_per_u½Å": 0.0097, "coupling_taken_at": "F_O–La_Hf(-1)", "Sommerfeld_factor_at_300_K": 9.0}}, "agreement_between_methods": {"the_level_lies": {"in the gap's upper half": "HSE06, DD-r²SCAN, HISS and r²SCAN"}, "the_lower_barrier_on_the_curves_is": {"the electron's": "HSE06, DD-r²SCAN, HISS and r²SCAN"}, "the_electron's_capture_is": {"not inverted": "HSE06, DD-r²SCAN, HISS and r²SCAN"}, "the_hole's_capture_is": {"inverted": "HSE06, DD-r²SCAN, HISS and r²SCAN"}, "range_of_λ_among_the_hybrids_as_percent_of_its_mean": 2}, "atoms_in_HSE06": {"orbital_that_takes_the_carrier": "By Löwdin's projections at x = 0.5 and one k-point, which can make like atoms differ, it has 48% on Zr1 (mostly d), 13% on Zr4 (mostly d) and 8% on Hf1 (mostly d), and 20% on the half of the atoms that is furthest from the defect.", "bonds_and_near_distances_that_change_most_Å_from_0_to_-1": ["O9–La1 2.998 → 2.819", "O13–Hf2 2.305 → 2.138", "O11–Zr1 2.243 → 2.403", "Zr1–O9 2.157 → 2.229", "O12–Zr1 2.088 → 2.155", "O13–Zr1 2.095 → 2.154"], "columns": "atom | place at x = 0, in Å from the defect's middle | move to x = 1, in Å | moments at x = 0 and 1, in μB | Bader charges likewise", "nearest_atoms": ["F1 | 0.34 0.49 1.07 | -0.01 -0.01 0.04 | 0.00 0.01 | -0.82 -0.82", "La1 | -0.34 -0.49 -1.07 | -0.01 0.03 0.04 | 0.00 0.01 | 2.20 2.20", "Zr1 | -0.66 2.30 1.55 | -0.09 -0.02 0.06 | 0.00 0.45 | 2.75 2.41", "Zr2 | 2.18 -0.60 1.57 | 0.00 0.01 0.00 | 0.00 0.00 | 2.74 2.73", "O1 | -1.19 1.38 -1.89 | -0.03 -0.03 -0.07 | 0.00 0.00 | -1.35 -1.35", "O2 | -1.71 -1.67 0.34 | 0.01 -0.04 0.00 | 0.00 0.00 | -1.37 -1.37", "O3 | 1.62 0.55 -1.88 | -0.01 0.00 0.01 | 0.00 0.00 | -1.36 -1.36", "O4 | 0.93 -2.03 -2.38 | -0.01 0.01 0.01 | 0.00 0.00 | -1.39 -1.39", "O5 | -1.95 -1.68 -2.38 | 0.00 0.01 0.01 | 0.00 0.00 | -1.38 -1.38", "O6 | 1.10 -1.90 0.32 | 0.00 0.00 0.01 | 0.00 0.00 | -1.37 -1.38", "O7 | 1.53 0.44 3.38 | 0.01 -0.01 0.02 | 0.00 0.00 | -1.38 -1.38", "O8 | 2.88 1.12 0.74 | 0.00 0.01 0.00 | 0.00 0.00 | -1.37 -1.37", "O9 | -2.21 1.08 0.67 | 0.01 -0.11 -0.13 | 0.00 0.04 | -1.39 -1.40", "O10 | -1.14 1.16 3.30 | 0.00 0.01 0.05 | 0.00 0.01 | -1.38 -1.39", "O11 | 0.96 3.09 0.23 | 0.02 0.04 -0.03 | 0.00 0.01 | -1.40 -1.39", "O12 | 0.79 3.16 2.79 | 0.04 0.00 0.01 | 0.00 0.01 | -1.39 -1.39", "Zr3 | -3.19 -0.56 1.50 | 0.00 0.00 -0.01 | 0.00 0.01 | 2.74 2.73", "O13 | -1.84 3.53 2.77 | 0.07 0.16 0.11 | 0.00 0.05 | -1.38 -1.42", "Hf1 | -2.88 2.14 4.06 | 0.02 0.03 -0.03 | 0.00 0.12 | 2.78 2.70", "Hf2 | -0.22 4.54 4.07 | 0.01 0.00 0.00 | 0.00 0.02 | 2.78 2.77", "Zr4 | -3.23 4.55 1.50 | 0.03 -0.07 0.01 | 0.00 0.11 | 2.74 2.68"]}, "curves_in_HSE06": {"columns": "x | Q in u½Å | the cell's energy in eV above its own minimum, of F_O–La_Hf(0) | of F_O–La_Hf(-1). Brackets mark a point that the curve leaves out, as one charge's electrons are changing their state there or before it, and a dash one that wasn't obtained.", "points": ["-1.77 | -4.01 | 2.612 | (2.908)", "-1.31 | -2.96 | 1.406 | (1.734)", "-0.86 | -1.95 | 0.602 | (0.959)", "-0.42 | -0.94 | 0.140 | (0.517)", "0.00 | 0.00 | 0.000 | (0.367)", "0.25 | 0.57 | 0.051 | (0.293)", "0.50 | 1.13 | 0.204 | 0.154", "0.75 | 1.70 | 0.459 | 0.042", "1.00 | 2.26 | 0.819 | 0.000", "1.46 | 3.31 | 1.769 | 0.167", "1.87 | 4.23 | 2.902 | 0.617", "2.29 | 5.17 | 4.383 | 1.412", "2.72 | 6.15 | 6.248 | 2.611"]}, "host_crystal": {"primitive_cell_Å": ["0.0000 5.0511 0.0000", "-0.0077 0.0000 5.0781", "5.2654 0.0000 -0.0080"], "supercell_matrix": [[-2, 1, -1], [1, -2, -1], [-1, -2, 1]], "nearest_image_Å": 12.5, "means_over_directions_in_r²SCAN": {"optical_permittivity": 4.88, "static_permittivity": 23.6, "mean_longitudinal_optical_phonon_meV": 83}, "masses_of_one_band_and_valley_in_HSE06": {"electron": {"density_of_states": 1.8, "harmonic_mean": 1.8}, "hole": {"density_of_states": 2.5, "harmonic_mean": 1.7}}}, "notes_on_the_results": {"notes_with_values_in_HSE06_unless_they_name_another_method": ["This F_O–La_Hf(0) lies 0.03 eV above the lowest that was found at that charge, which lies on site 2 of O's 4 kinds (2 Hf and 1 Zr at a mean 2.11 Å in the crystal). The level between the two charges' lowest states, which needs a change of site, is at 5.27 eV from the valence band's edge."]}, "run_times": ["HSE06 relaxation and search for lower electronic states in our DFT code, 3 runs (144 atoms): 34 to 39 s each on one H100.", "HSE06 in our DFT code: both charges' relaxations, the points of both curves, and the searches for lower electronic states (144 atoms): 227 s on one H100.", "HSE06 relaxation of the perfect supercell, and band edges in the primitive cell, in our DFT code (144 atoms): 24 s on one H200.", "HSE06 electron–phonon couplings with the band edges in our DFT code (144 atoms): 116 s on one H100.", "DD-r²SCAN in our DFT code: both charges' relaxations, the points of both curves, and the searches for lower electronic states (144 atoms): 358 s on one H100.", "DD-r²SCAN relaxation of the perfect supercell, and band edges in the primitive cell, in our DFT code (144 atoms): 31 s on one H200.", "HISS in our DFT code: both charges' relaxations, the points of both curves, and the searches for lower electronic states (144 atoms): 315 s on one H100.", "HISS relaxation of the perfect supercell, and band edges in the primitive cell, in our DFT code (144 atoms): 34 s on one H200.", "r²SCAN in our DFT code: both charges' relaxations, the points of both curves, and the searches for lower electronic states (144 atoms): 957 s on 32 vCPUs (Intel Xeon 6975P-C).", "r²SCAN relaxation of the perfect supercell, and band edges in the primitive cell, in our DFT code (144 atoms): 30 s on 32 vCPUs (AMD EPYC)."]}